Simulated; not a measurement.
{"formula": "C22H34I6N2Pd2", "space_group": "P-1", "property": "electric field gradients and quadrupole couplings", "method": {"name": "r²SCAN+rVV10", "program": "dft", "known_error": "In our tests on 74 crystals, 83 quadrupole couplings of various elements lay typically 10% from the measured ones, and within 25% four times in five, though small ones can be far off."}, "notes": ["The gradients are for atoms at rest. Vzz is the tensor's principal value of largest size. A coupling is the size of eQVzz/h, for the isotope's tabulated quadrupole moment Q (Stone, IAEA, INDC(NDS)-0833, 2021). A site's number counts its element's sites in the structure's order.", "Spin–orbit coupling is left out, which can move the gradients at and beside I. In our tests it moved some heavy elements' by next to nothing, and Bi's in Bi₂Se₃ by over half.", "Our tests had no ²H, and no ¹⁴N in a molecule. Where water or a CH₃, NH₃ or NH₄ group turns, a measured coupling is an average, and can be far smaller."], "caution": "The crystal's structure or ground state is in some doubt; see the notes after the results.", "values": {"sites": {"N": {"Vzz_1e21_V_per_m2": -2.05, "asymmetry": 0.12, "isotope": "14N", "quadrupole_coupling_size_MHz": 1.02, "highest_NQR_line_MHz": 0.791}, "H1": {"Vzz_1e21_V_per_m2": 2.58, "asymmetry": 0.08, "isotope": "2H", "quadrupole_coupling_size_MHz": 0.178, "highest_NQR_line_MHz": 0.137}, "H2": {"Vzz_1e21_V_per_m2": 2.75, "asymmetry": 0.03, "isotope": "2H", "quadrupole_coupling_size_MHz": 0.19, "highest_NQR_line_MHz": 0.144}, "H3": {"Vzz_1e21_V_per_m2": 2.67, "asymmetry": 0.02, "isotope": "2H", "quadrupole_coupling_size_MHz": 0.185, "highest_NQR_line_MHz": 0.14}, "H4": {"Vzz_1e21_V_per_m2": 2.67, "asymmetry": 0.04, "isotope": "2H", "quadrupole_coupling_size_MHz": 0.184, "highest_NQR_line_MHz": 0.14}, "H5": {"Vzz_1e21_V_per_m2": 2.74, "asymmetry": 0.03, "isotope": "2H", "quadrupole_coupling_size_MHz": 0.189, "highest_NQR_line_MHz": 0.143}, "H6": {"Vzz_1e21_V_per_m2": 2.62, "asymmetry": 0.02, "isotope": "2H", "quadrupole_coupling_size_MHz": 0.181, "highest_NQR_line_MHz": 0.137}, "H7": {"Vzz_1e21_V_per_m2": 2.8, "asymmetry": 0.1, "isotope": "2H", "quadrupole_coupling_size_MHz": 0.193, "highest_NQR_line_MHz": 0.15}, "H8": {"Vzz_1e21_V_per_m2": 2.64, "asymmetry": 0.02, "isotope": "2H", "quadrupole_coupling_size_MHz": 0.182, "highest_NQR_line_MHz": 0.138}, "H9": {"Vzz_1e21_V_per_m2": 2.66, "asymmetry": 0.04, "isotope": "2H", "quadrupole_coupling_size_MHz": 0.184, "highest_NQR_line_MHz": 0.14}, "H10": {"Vzz_1e21_V_per_m2": 2.67, "asymmetry": 0.02, "isotope": "2H", "quadrupole_coupling_size_MHz": 0.185, "highest_NQR_line_MHz": 0.139}, "H11": {"Vzz_1e21_V_per_m2": 2.6, "asymmetry": 0.08, "isotope": "2H", "quadrupole_coupling_size_MHz": 0.179, "highest_NQR_line_MHz": 0.138}, "H12": {"Vzz_1e21_V_per_m2": 2.84, "asymmetry": 0.05, "isotope": "2H", "quadrupole_coupling_size_MHz": 0.196, "highest_NQR_line_MHz": 0.15}, "H13": {"Vzz_1e21_V_per_m2": 2.69, "asymmetry": 0.02, "isotope": "2H", "quadrupole_coupling_size_MHz": 0.186, "highest_NQR_line_MHz": 0.14}, "H14": {"Vzz_1e21_V_per_m2": 2.62, "asymmetry": 0.03, "isotope": "2H", "quadrupole_coupling_size_MHz": 0.181, "highest_NQR_line_MHz": 0.137}, "H15": {"Vzz_1e21_V_per_m2": 2.78, "asymmetry": 0.09, "isotope": "2H", "quadrupole_coupling_size_MHz": 0.192, "highest_NQR_line_MHz": 0.148}, "H16": {"Vzz_1e21_V_per_m2": 2.69, "asymmetry": 0.03, "isotope": "2H", "quadrupole_coupling_size_MHz": 0.186, "highest_NQR_line_MHz": 0.141}, "H17": {"Vzz_1e21_V_per_m2": 2.81, "asymmetry": 0.06, "isotope": "2H", "quadrupole_coupling_size_MHz": 0.194, "highest_NQR_line_MHz": 0.149}, "Pd": {"Vzz_1e21_V_per_m2": null}, "C1": {"Vzz_1e21_V_per_m2": -0.31, "asymmetry": 0.55}, "C2": {"Vzz_1e21_V_per_m2": -0.44, "asymmetry": 0.05}, "C3": {"Vzz_1e21_V_per_m2": 0.76, "asymmetry": 0.66}, "C4": {"Vzz_1e21_V_per_m2": -0.57, "asymmetry": 0.61}, "C5": {"Vzz_1e21_V_per_m2": 4.23, "asymmetry": 0.07}, "C6": {"Vzz_1e21_V_per_m2": 0.9, "asymmetry": 0.56}, "C7": {"Vzz_1e21_V_per_m2": -3.51, "asymmetry": 0.63}, "C8": {"Vzz_1e21_V_per_m2": 3.12, "asymmetry": 0.15}, "C9": {"Vzz_1e21_V_per_m2": -3.42, "asymmetry": 0.65}, "C10": {"Vzz_1e21_V_per_m2": 4.55, "asymmetry": 0.15}, "C11": {"Vzz_1e21_V_per_m2": 3.12, "asymmetry": 0.22}, "I1": {"Vzz_1e21_V_per_m2": 54.0, "asymmetry": 0.11, "Vzz_axis": "towards a neighbouring Pd", "isotope": "127I", "quadrupole_coupling_size_MHz": 899, "highest_NQR_line_MHz": 269}, "I2": {"Vzz_1e21_V_per_m2": -48.2, "asymmetry": 0.22, "Vzz_axis": "at 90° to its shortest bond (to Pd)", "isotope": "127I", "quadrupole_coupling_size_MHz": 802, "highest_NQR_line_MHz": 238}, "I3": {"Vzz_1e21_V_per_m2": 61.1, "asymmetry": 0.04, "Vzz_axis": "towards a neighbouring Pd", "isotope": "127I", "quadrupole_coupling_size_MHz": 1017, "highest_NQR_line_MHz": 305}}}, "structure": {"cell": {"a": 8.571, "b": 8.496, "c": 11.203, "alpha": 91.48, "beta": 109.32, "gamma": 87.47}, "sites": [["N", "2i", 0.1657, 0.3713, 0.218], ["H", "2i", -0.035, 0.2608, 0.0926], ["H", "2i", 0.0122, 0.3097, 0.717], ["H", "2i", 0.0615, 0.8276, 0.5093], ["H", "2i", 0.0782, 0.8279, 0.1259], ["H", "2i", 0.0802, 0.4195, 0.9543], ["H", "2i", 0.092, 0.9564, 0.7166], ["H", "2i", 0.0554, 0.2391, 0.3176], ["H", "2i", 0.1128, 0.9617, 0.3337], ["H", "2i", 0.1097, 0.0619, 0.9242], ["H", "2i", 0.1487, 0.1054, 0.5455], ["H", "2i", 0.1531, 0.1464, 0.1413], ["H", "2i", 0.1641, 0.3997, 0.5159], ["H", "2i", 0.2085, 0.2147, 0.7738], ["H", "2i", 0.2647, 0.3025, 1.0049], ["H", "2i", 0.2879, 0.5081, 0.129], ["H", "2i", 0.3423, 0.6252, 0.516], ["H", "2i", 0.4058, 0.6791, 0.319], ["Pd", "2i", 0.4463, 0.8697, 0.8516], ["C", "2i", 0.0152, 0.0602, 0.6724], ["C", "2i", 0.0229, 0.0755, 0.5394], ["C", "2i", 0.0543, 0.1772, 0.8878], ["C", "2i", 0.0773, 0.2007, 0.7602], ["C", "2i", 0.098, 0.2628, 0.1083], ["C", "2i", 0.1312, 0.3021, 0.9882], ["C", "2i", 0.1317, 0.3388, 0.3239], ["C", "2i", 0.1932, 0.4283, 0.4321], ["C", "2i", 0.2629, 0.4907, 0.2161], ["C", "2i", 0.2926, 0.5528, 0.4318], ["C", "2i", 0.3278, 0.5837, 0.3225], ["I", "2i", 0.3109, 0.5952, 0.7932], ["I", "2i", 0.4188, 0.8577, 0.0771], ["I", "2i", 0.5098, 0.0955, 0.3644]], "relaxed_in": "r²SCAN+rVV10", "starting_structure": "a measured one from the Crystallography Open Database"}, "ground_state": {"method": "r²SCAN+rVV10", "program": "dft", "energy_above_hull_meV_per_atom": 103, "magnetic_order": "none"}, "notes_on_the_results": {"notes": ["In 10²¹ V/m², Vzz comes out as −12.6 (asymmetry 0.04) at Pd. That isn't given as a value, since it's what is left of large parts that cancel, on which our codes have disagreed.", "By Löwdin's projections, I1's p orbital along the axis of Vzz holds 1.55 electrons, and the two across it 1.94 each on average; I2's p orbital along the axis of Vzz holds 1.95 electrons, and the two across it 1.62 each on average; I3's p orbital along the axis of Vzz holds 1.50 electrons, and the two across it 1.94 each on average. These counts move charge from anions to cations, so they compare only between sites with like neighbours, and to about 0.03 electron. In our tests such counts followed large changes of a gradient, but not always those of about 10%.", "The remaining notes are on the crystal's structure and ground state.", "Its volume ends 7% smaller than in the measured structure from which it began. The calculation leaves out thermal and zero-point expansion.", "In our tests on crystals of molecules, so narrow a gap in r²SCAN+rVV10 was typically 25 to 40% narrower than HSE06's."]}, "run_times": {"this_property": ["r²SCAN+rVV10 single point with electric field gradients (66 atoms, 72 k-points): 72 s on 16 vCPUs (Intel Xeon).", "r²SCAN+rVV10 single point (66 atoms, 72 k-points): 1.7 min on 16 vCPUs (Intel Xeon).", "Together these used 46 vCPU-minutes."]}}